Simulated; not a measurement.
{"formula": "LiAgInF5", "space_group": "C2/c", "property": "spin–orbit splittings at the band edges", "method": {"name": "r²SCAN with spin–orbit coupling", "program": "dft", "known_error": "In our tests on 11 semiconductors with no atom heavier than tellurium, r²SCAN's split-off energies were typically 5% under the measured ones (in Carrier and Wei, arXiv:cond-mat/0403409), while its gaps are usually too narrow, and its spin splittings have had only one test against measurement (Sakano et al., arXiv:1205.3005)."}, "notes": ["The bands, and so the gap, were made self-consistent with spin–orbit coupling, with no atom moved.", "The crystal has an inversion, which with time reversal keeps every level twofold, so no band's spins are split.", "The remaining notes are on the crystal's structure and ground state.", "r²SCAN puts Cu's and Ag's filled d levels too high, so such a compound's gap is typically 1 to 2 eV too narrow, and can close."], "caution": "Some of these results are doubtful; see the notes after them.", "structure": {"cell": {"a": 6.747, "b": 9.429, "c": 7.725, "beta": 112.38}, "sites": [["Li", "4e", 0, 0.3135, 0.25], ["Ag", "4e", 0, 0.6492, 0.25], ["In", "4a", 0, 0, 0], ["F", "4e", 0, 0.9115, 0.25], ["F", "8f", 0.1195, 0.1919, 0.1274], ["F", "8f", 0.187, 0.435, 0.4258]], "relaxed_in": "r²SCAN", "starting_structure": "a calculated one from the Alexandria database"}, "values": {"r²SCAN_gap_without_the_coupling_eV": 2.57, "r²SCAN_gap_with_the_coupling_eV": 2.47, "valence_top_at": "Γ", "conduction_bottom_at": "Γ", "valence_spin_splitting_meV": 0, "valence_spin_splitting_coefficient_α_eV_Å": 0, "conduction_spin_splitting_meV": 0, "conduction_spin_splitting_coefficient_α_eV_Å": 0}, "ground_state": {"method": "r²SCAN", "program": "dft", "energy_above_hull_meV_per_atom": 25, "magnetic_order": "none"}, "notes_on_the_results": {"notes": ["Without the coupling, the valence edge at Γ has three levels within 272 meV. With it, the second pair of levels there lies 117 meV lower than the first, and the third 328 meV lower. The closest fit to one threefold level has a split-off energy of 181 meV. That doesn't count as a value, since without the coupling another level lies only 81 meV beyond them, and may be among those pairs.", "Without the coupling, the conduction edge isn't a threefold level that lies clear of the other bands, so it gets no split-off energy."]}, "run_times": {"this_property": ["r²SCAN+SOC single point with band energies (16 atoms, 45 k-points, with a search for the band edges over many further k-points): 19 s on 16 vCPUs (Intel Xeon)."]}}